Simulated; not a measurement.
{"formula": "Hf4SnSiC2", "space_group": "P-6m2", "property": "band gap", "method": {"name": "HSE06, without phonons or spin–orbit coupling", "program": "dft", "known_error": "In our tests HSE06 closed several narrow gaps, of up to 0.3 eV, and an optical one of 0.75 eV. A zero can also be false where the real crystal has a lower symmetry."}, "structure": {"cell": {"a": 3.302, "c": 13.874}, "sites": [["Hf", "2g", 0, 0, 0.3526], ["Hf", "2h", "1/3", "2/3", 0.1726], ["Sn", "1a", 0, 0, 0], ["Si", "1d", "1/3", "2/3", 0.5], ["C", "2i", "2/3", "1/3", 0.2613]], "relaxed_in": "r²SCAN", "starting_structure": "a calculated one from the Open Quantum Materials Database"}, "values": {"band_gap_eV": 0.0, "band_gap_with_spin_orbit_eV": null}, "ground_state": {"method": "r²SCAN", "program": "dft", "energy_above_hull_meV_per_atom": 87, "band_gap_eV": 0.0, "band_gap_with_spin_orbit_eV": 0.0, "magnetic_order": "none"}, "notes_on_the_results": {"notes": ["HSE06 with spin–orbit coupling wasn't run, since so plain a metal would have no gap with it either."]}, "run_times": {"this_property": ["HSE06 single point with band energies (8 atoms, 128 k-points, bands at 7 k-points): 43 s on 16 vCPUs (Intel Xeon)."]}}